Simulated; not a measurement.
{"formula": "CuAg4Zn5", "space_group": "P4/mmm", "property": "relaxed structure and formation energy", "method": {"name": "r²SCAN", "program": "dft", "known_error": "On alloys and other crystals with few anions or none in our tests, it missed measured formation enthalpies by 0.05 eV per atom and volumes by 1.5% on average. Its competing phases and elements may have used any of our builds. Put on one zero, their energies agreed within 0.13 meV per atom in nine of ten, but about one magnetic run in fifty ended in another state."}, "notes": ["The hull is built from a list of measured and predicted phases of these elements, in the same method. Most of those were relaxed by a learned potential and then loosely by DFT, which in a few left the potential's cell as it was.", "In our tests the cohesive energies of 22 transition metals missed by 0.4 eV per atom on average, and a compound carries its elements' errors in proportion.", "The states at the Fermi level are averaged over about 0.1 eV.", "A label such as Ag1 counts that element's sites, in the structure's order.", "The formation energy is relative to fcc Cu, fcc Ag and hcp Zn.", "Our list of phases has no other structure of this formula, so none was compared."], "values": {"formation_energy_eV_per_atom": -0.045, "energy_above_hull_meV_per_atom": 22, "cohesive_energy_eV_per_atom": 2.32, "band_gap_eV": 0.0, "states_at_fermi_level_per_eV_per_atom": 0.25, "unenhanced_sommerfeld_coefficient_mJ_per_K2_per_mol_of_atoms": 0.58, "density_g_per_cm3": 9.17, "volume_Å3_per_atom": 14.89, "magnetic_order": "none", "dimensions_of_bonding": 3, "is_polar": false, "nearest_neighbours_Å": {"Cu–Zn": 2.53, "Ag–Zn": 2.74}, "neighbours": {"Cu": "8 Zn at 2.53 Å [cube]", "Ag1": "8 Zn at 2.74 Å and 4 Ag at 2.97 Å", "Ag2": "8 Zn at 2.74 Å and 4 Ag at 2.97 Å [cuboctahedron]", "Zn1": "8 Ag at 2.74 Å and 4 Zn at 2.97 Å [cuboctahedron]", "Zn2": "4 Cu at 2.53 Å, 4 Ag at 2.74 Å and 5 Zn (1 at 2.80 and 4 at 2.97 Å)", "Zn3": "8 Ag at 2.74 Å and 4 Zn at 2.97 Å [cuboctahedron]"}, "shortest_distances_of_other_pairs_Å": {"Cu–Cu": 2.97, "Cu–Ag": 3.16}, "lowest_mixture_of_other_formulas": [{"formula": "Ag6Zn7", "space_group": "R-3m", "share_of_atoms": 0.455, "formation_energy_eV_per_atom": -0.052, "structure_is_from": "Alexandria"}, {"formula": "Ag2Zn", "space_group": "P-62m", "share_of_atoms": 0.285, "formation_energy_eV_per_atom": -0.038, "structure_is_from": "Alexandria"}, {"formula": "Cu5Zn8", "space_group": "I-43m", "share_of_atoms": 0.26, "formation_energy_eV_per_atom": -0.126, "structure_is_from": "the Materials Project"}], "energy_above_that_mixture_meV_per_atom": 22}, "structure": {"cell": {"a": 2.975, "c": 16.826}, "sites": [["Cu", "1a", 0, 0, 0], ["Ag", "2g", 0, 0, 0.1877], ["Ag", "2g", 0, 0, 0.3961], ["Zn", "1d", 0.5, 0.5, 0.5], ["Zn", "2h", 0.5, 0.5, 0.0833], ["Zn", "2h", 0.5, 0.5, 0.2917]], "relaxed_in": "r²SCAN", "before_relaxation": {"source": "a calculated one from the Alexandria database", "space_group": "P4/mmm", "cell": {"a": 3.173, "c": 15.488}, "sites": [["Cu", "1a", 0, 0, 0], ["Ag", "2g", 0, 0, 0.1913], ["Ag", "2g", 0, 0, 0.3972], ["Zn", "1d", 0.5, 0.5, 0.5], ["Zn", "2h", 0.5, 0.5, 0.0865], ["Zn", "2h", 0.5, 0.5, 0.2952]]}}, "notes_on_the_results": {"notes": ["DFT reaches this structure both by itself and after a learned potential has taken the relaxation's first steps. No distortion of lower symmetry was looked for, except any that an order of spins or orbitals brings, so the crystal may be unstable against one.", "No lower state came from starting with parallel spins."]}, "run_times": {"relaxation_and_ground_state": ["The learned potential PET-MAD, first guess at the structure, which DFT may not use (10 atoms): 14 s on 4 vCPUs (Intel Xeon).", "r²SCAN single point, 6 runs (10 atoms): from 10 s (50 k-points, spin-polarised) to 16 s (576 k-points) on 4 vCPUs (AMD EPYC), summing to 76 s.", "r²SCAN relaxation, 4 runs (10 atoms): from 10 s (324 k-points, 6 steps) to 21 s (288 k-points, 12 steps) on 16 vCPUs (AMD EPYC), summing to 60 s.", "r²SCAN relaxation (10 atoms, 98 k-points, 5 steps): 16 s on 4 vCPUs (AMD EPYC).", "r²SCAN single point with band energies (10 atoms, 507 k-points, bands at 169 k-points): 10 s on 16 vCPUs (AMD EPYC).", "Together these used 26 vCPU-minutes."]}}